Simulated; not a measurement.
{"formula": "La0.25Mg0.75CoGe", "space_group": "P4/nmm", "property": "random alloy", "of": {"alloy": "La1-xMgxCoGe", "x": 0.75}, "method": {"name": "r²SCAN on a special quasirandom cell of 48 atoms, at 0 K and without the entropy of mixing", "program": "The DFT code, and icet 4.0 for the arrangement", "known_error": "We have no test on such alloys, and in our tests on eight alloys of two metals, the mixing energy missed the measured or fitted one by 17 meV per atom on average, and by 48 in Cu–Au."}, "notes": ["The cell's spins were started in the antiferromagnetic order that was found for LaCoGe. No other start was tried, so a lower state may exist, and a real alloy's spins may be disordered. The mixing energy is taken from each end member's own lowest state, which for MgCoGe is antiferromagnetic.", "In our tests on metals, r²SCAN made strong magnets' moments 14% too large on average, and gave moments to many that have no magnetic order, which can also shift a mixing energy.", "The cell holds only 4 La atoms, so it is a rough stand-in for a random alloy.", "r²SCAN puts the magnetic metals Cr, Fe and Co too low in energy beside many of their compounds, so one that has been made can seem unstable, most of all where that element is among its competing phases. In our tests, the formation energies of CoSb, Co₂P, Zr₂Co, HfCo₂, FeGe, FeSi and Cr₃Si lay about 0.1 to 0.2 eV per atom above measured ones, but those of Pt's alloys with Cr or Fe (CrPt₃, FePt, FePt₃ and Fe₃Pt) lay about as far below."], "caution": "Some of these results are doubtful; see the notes after them.", "values": {"mixing_energy_meV_per_atom": 30.1, "interaction_parameter_eV_per_shared_site": 0.481, "formation_energy_eV_per_atom": -0.278, "net_spin_moment_μB_per_atom": null, "mean_sizes_of_spin_moments_in_atomic_spheres_μB": {"Co": 0.74}, "density_g_per_cm3": 6.05, "volume_Å3_per_atom": 16.88, "volume_above_vegards_law_percent": 2.1}, "structure": {"origin_choice": 2, "cell": {"a": 4.058, "c": 6.151}, "sites": [[{"La": 0.25, "Mg": 0.75}, "2c", 0.25, 0.25, 0.3168], ["Co", "2a", 0.75, 0.25, 0], ["Ge", "2c", 0.25, 0.25, 0.7978]], "relaxed_in": "r²SCAN", "starting_structure": "one between the relaxed LaCoGe and MgCoGe, both begun in the structure of LaCoGe, which is a measured one from the Crystallography Open Database"}, "ground_state": {"method": "r²SCAN", "program": "dft", "energy_above_hull_meV_per_atom": 87}, "notes_on_the_results": {"notes": ["Those differ slightly, which adds to the error of any difference between the runs, and can by itself fail a check.", "Among measured and predicted phases the hull is of LaCo2Ge2 (I4/mmm), Mg2Ge (Fm-3m), MgCoGe (P4/nmm) and Co, and lies 57 meV per atom below the end members in this structure, from which the mixing energy is taken.", "The mixing energy takes the end members on the cell's own k-points, and would be 30.6 meV per atom with them on their usual meshes. In our tests on small cells of metals, the k-points left errors of up to 4 meV per atom in the mixing energy.", "Of its spins, 4 of the 16 on Co ended reversed.", "The cell's net moment of 0.03 μB per atom doesn't count as a value, since it depends on how this one arrangement shares the atoms between the two directions of spin.", "The structure is the supercell's average, in LaCoGe's symmetry, and the atoms lie up to 0.27 Å from its sites. A learned potential took the relaxation's first steps, and DFT finished it.", "The formation energy is relative to hcp Mg, double hcp La, ferromagnetic fcc Co (lower in r²SCAN than its usual form) and diamond Ge."]}, "run_times": {"this_property": ["r²SCAN single point, 12 runs: from 7 s (6 atoms, 384 k-points, light settings) to 15 s (12 atoms, 196 k-points, spin-polarised, light settings) on 4 vCPUs (AMD EPYC), summing to 2.1 min.", "r²SCAN single point, 12 runs (spin-polarised): from 9 s (12 atoms, 200 k-points, light settings) to 66 s (24 atoms, 256 k-points) on 16 vCPUs (AMD EPYC), summing to 5.2 min.", "r²SCAN relaxation, 7 runs (spin-polarised): from 14 s (6 atoms, 294 k-points, 8 steps) to 66 s (24 atoms, 100 k-points, 5 steps) on 16 vCPUs (AMD EPYC), summing to 3.1 min.", "r²SCAN relaxation (6 atoms, 128 k-points, spin-polarised, 5 steps): 9 s on 4 vCPUs (AMD EPYC).", "r²SCAN single point with band energies (24 atoms, 256 k-points, bands at 142 k-points, spin-polarised): 3.1 min on 16 vCPUs (AMD EPYC).", "The learned potential PET-OMat, first guess at the structure, which DFT may not use (6 atoms): 8 s on 4 vCPUs (Intel Xeon).", "r²SCAN single point, 12 runs: from 3 s (6 atoms, 512 k-points, light settings) to 46 s (12 atoms, 256 k-points, spin-polarised, light settings) on 4 vCPUs, summing to 3.0 min.", "r²SCAN single point, 7 runs (spin-polarised): from 7 s (12 atoms, 245 k-points, light settings) to 7.7 min (48 atoms, 120 k-points) on 16 vCPUs, summing to 12 min.", "r²SCAN relaxation, 4 runs (6 atoms): from 15 s (392 k-points, 4 steps) to 24 s (384 k-points, 6 steps) on 4 vCPUs (Intel Xeon), summing to 80 s.", "r²SCAN single point with band energies (6 atoms, 968 k-points, bands at 233 k-points, spin-polarised): 23 s on 16 vCPUs (Intel Xeon).", "The learned potential PET-OMat, relaxations of the shaken end members, with the choice of their supercell (48 atoms): 35 s on 4 vCPUs (AMD EPYC).", "icet and the learned potential PET-OMat, search for a special quasirandom structure, and its relaxation to start DFT from (48 atoms): 40 s on 4 vCPUs (AMD EPYC).", "r²SCAN relaxation, with its SCF unconverged, 5 runs (48 atoms, 60 k-points, spin-polarised): 37 to 90 min each on 16 vCPUs, summing to 4.8 h.", "r²SCAN relaxation, unconverged, 3 runs (48 atoms, 60 k-points, spin-polarised, 6 steps): 4.7 to 7.9 h each on 32 vCPUs (Intel Xeon), summing to 18 h.", "r²SCAN relaxation, 2 runs (48 atoms, 60 k-points, spin-polarised, 2 steps): 54 to 77 min each on 32 vCPUs.", "Together these used 725 vCPU-hours.", "Its runs, timed or not, include those on its pure end members."]}}